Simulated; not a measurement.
{"formula": "AgGaSeS", "space_group": "Cc", "property": "Seebeck coefficient against doping and temperature", "of": {"carriers": "electrons"}, "method": {"name": "Boltzmann equation at a constant relaxation time, on r²SCAN's bands with spin–orbit coupling", "program": "The DFT code and BoltzTraP2 26.3.1", "known_error": "In our only tests with gaps over 1 eV in r²SCAN, on three oxides and TiCoSb, whose gaps reach 2.2 eV, it fell short of all 14 measured coefficients, typically by a third."}, "notes": ["BoltzTraP2 interpolated the bands from 509 k-points that symmetry leaves distinct, and misses further points near the edges by about 1 meV.", "Each mass is that of one parabolic band with as many electrons and the same conductivity or Seebeck coefficient.", "The values without an axis are for grains of all orientations side by side. In so low a symmetry the axes are the conductivity's principal ones, which are found anew at each doping and temperature.", "While one sign of carrier conducts, the coefficient depends on how the relaxation time changes with energy, and not on its length. The second set of values has scattering in proportion to the density of states, which in doped crystals missed measurements by more, nearly always falling short, and sometimes had the wrong sign.", "The highest power factor is sought among the dopings of 10¹⁷ to 10²¹ per cm³ that give the coefficient the carriers' own sign, and leave the Fermi level within 0.5 eV of the gap.", "Doping only moves the Fermi level in the static crystal's bands, which is crude at 10²¹ per cm³. Phonon drag and polarons are left out, and whether the crystal can be so doped or so heated isn't calculated.", "The remaining notes are on the crystal's structure and ground state.", "r²SCAN puts Cu's and Ag's filled d levels too high, so such a compound's gap is typically 0.6 to 1.1 eV too narrow, and can close."], "caution": "Some of these results are doubtful; see the notes after them.", "values": {"net_doping_per_cm3": [1e+18, 1e+19, 1e+20, 1e+21], "seebeck_coefficient_microvolt_per_K": {"300 K": [-248, -91, -25, null], "600 K": [-339, -159, -50, null], "900 K": [-396, -209, -75, null]}, "seebeck_coefficient_with_scattering_by_density_of_states_microvolt_per_K": {"300 K": [-197, -55, -5, null], "600 K": [-282, -107, -12, null], "900 K": [-334, -148, -23, null]}, "seebeck_coefficient_by_axis_microvolt_per_K": {"best conducting": {"300 K": [-247, -90, -25, null], "600 K": [-338, -158, -50, null], "900 K": [-395, -208, -74, null]}, "second": {"300 K": [-248, -91, -25, null], "600 K": [-340, -159, -51, null], "900 K": [-397, -209, -75, null]}, "third": {"300 K": [-249, -92, -25, null], "600 K": [-340, -160, -51, null], "900 K": [-397, -210, -76, null]}}, "conductivity_over_relaxation_time_1e18_per_ohm_m_s": {"300 K": [0.18, 1.7, 12, null], "600 K": [0.17, 1.6, 11, null], "900 K": [0.15, 1.5, 11, null]}, "conductivity_over_relaxation_time_by_axis_1e18_per_ohm_m_s": {"best conducting": {"300 K": [0.2, 1.8, 12, null], "600 K": [0.18, 1.7, 12, null], "900 K": [0.16, 1.6, 12, null]}, "second": {"300 K": [0.18, 1.7, 12, null], "600 K": [0.16, 1.6, 11, null], "900 K": [0.15, 1.4, 11, null]}, "third": {"300 K": [0.17, 1.6, 11, null], "600 K": [0.16, 1.5, 11, null], "900 K": [0.15, 1.4, 11, null]}}, "undoped_seebeck_coefficient_microvolt_per_K": {"600 K": -733, "900 K": -518}, "undoped_seebeck_coefficient_with_scattering_by_density_of_states_microvolt_per_K": {"600 K": -987, "900 K": -645}, "undoped_seebeck_coefficient_by_axis_microvolt_per_K": {"best conducting": {"600 K": -589, "900 K": -474}, "second": {"600 K": -868, "900 K": -562}, "third": {"600 K": -777, "900 K": -524}}, "undoped_conductivity_over_relaxation_time_1e18_per_ohm_m_s": {"600 K": 4.2e-05, "900 K": 0.0043}, "undoped_conductivity_over_relaxation_time_by_axis_1e18_per_ohm_m_s": {"best conducting": {"600 K": 4.9e-05, "900 K": 0.0047}, "second": {"600 K": 3.9e-05, "900 K": 0.0041}, "third": {"600 K": 3.9e-05, "900 K": 0.004}}, "undoped_carriers_of_each_sign_per_cm3": {"600 K": 220000000000000.0, "900 K": 2.5e+16}, "fermi_level_above_the_conduction_band_bottom_eV": {"300 K": [0.0, 0.1, 0.42, null], "600 K": [-0.07, 0.08, 0.41, null], "900 K": [-0.16, 0.04, 0.39, null]}, "conductivity_mass_in_electron_masses": {"300 K": [0.15, 0.17, 0.24, null], "600 K": [0.17, 0.18, 0.25, null], "900 K": [0.18, 0.19, 0.26, null]}, "seebeck_mass_in_electron_masses": {"300 K": [0.14, 0.15, 0.18, null], "600 K": [0.15, 0.15, 0.18, null], "900 K": [0.16, 0.16, 0.19, null]}, "highest_power_factor_over_relaxation_time_1e10_W_per_m_K2_s": {"300 K": 1.5, "600 K": 4.1, "900 K": 7.2}, "doping_at_that_power_factor_per_cm3": {"300 K": 4e+18, "600 K": 1e+19, "900 K": 3e+19}, "seebeck_coefficient_at_that_power_factor_microvolt_per_K": {"300 K": -138, "600 K": -136, "900 K": -138}, "gap_of_these_bands_eV": 1.18}, "structure": {"cell": {"a": 8.315, "b": 8.338, "c": 6.71, "beta": 127.41}, "sites": [["Ag", "4a", 0, 0.1449, 0], ["Ga", "4a", 0.0147, 0.3787, 0.5024], ["Se", "4a", 0.1504, 0.1361, 0.746], ["S", "4a", 0.1206, 0.3995, 0.2571]], "relaxed_in": "r²SCAN", "starting_structure": "a calculated one from the Materials Project"}, "ground_state": {"method": "r²SCAN", "program": "dft", "energy_above_hull_meV_per_atom": 3, "magnetic_order": "none"}, "notes_on_the_results": {"notes": ["The bands have a gap of 1.18 eV, against a gap of 1.20 eV without spin–orbit coupling.", "Within 0.3 eV of their bottom, the conduction bands have minima at Γ (one valley).", "The undoped values hang on the gap, and the coefficient above all on the assumption that electrons and holes have the same relaxation time. At 600 and 900 K they hold only for a perfect crystal, since a real one's defects can outnumber so few carriers. At 600 K the coefficient can be tens of μV/K off, since the sums count no state over 18 kT from the Fermi level. At 300 K the gap is too wide for the sums to give them.", "A null Seebeck coefficient at one doping is where the Fermi level would lie over 0.5 eV beyond the gap, which wasn't calculated."]}, "run_times": {"this_property": ["r²SCAN+SOC single point with band energies, 4 runs (8 atoms, 60 k-points): from 17 s (bands at 42 k-points) to 55 s (bands at 201 k-points) on 16 vCPUs (AMD EPYC), summing to 2.2 min.", "BoltzTraP2, band interpolation and Boltzmann transport (8 atoms, 10 bands, 509 irreducible k-points): 25 s on 4 vCPUs (AMD EPYC).", "BoltzTraP2, band interpolation and search for valleys (8 atoms, 10 bands, 509 irreducible k-points): 23 s on 4 vCPUs (AMD EPYC).", "Together these used 38 vCPU-minutes."]}}